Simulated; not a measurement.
{"material": "amorphous Al₀.₉Zr₀.₁O₁.₃₃N₀.₁₅ on SiGe", "family": "amorphous insulators on silicon, germanium and other cubic channels", "design": {"channel": "SiGe", "host": "Al", "guest": "Zr", "share": 0.1, "nitrogen": 0.1}, "what": "one cell of amorphous Al₀.₉Zr₀.₁O₁.₃₃N₀.₁₅", "formula": "Al45Zr5N7O67", "method": "Quenched from the melt with the learned potential PET-MAD, which also gave the vibrations, and relaxed with its cell in r²SCAN (our DFT code). The gap with vibrations is from one snapshot, so its difference from the gap at rest is noisy. A gap is at Γ. It passes over one filled level for every 20 anions, and up to as many empty ones that are spread over fewer than ten atoms. Our DFT code is version 0.2.0, and VASP is version 6.6.1, in our patched build r10. PET-MAD gives forces in two ways, as the gradient of its energy and by a quicker direct prediction, which needn't agree with it. This cell was quenched with the gradient, and the glasses in the method's own check against measurements with the direct forces. The optical permittivity is from r²SCAN in VASP.", "check_against_measurements": {"summary": "This method failed its check, against internal photoemission from one group on 12 channels and photoemission from seven groups on silicon. Between channels, a change in the insulator's conduction edge over the channel's valence edge was 0.68 eV off (root mean square), where 0.5 was allowed and predicting no change gives 0.70. A change of insulator was 0.69 eV off for electrons, against 0.64, and 0.87 for holes, against 0.92. Without silica, both were about twice as far off as predicting no change. Against internal photoemission, the conduction edges of insulators other than silica lay 0.5 eV too low on silicon, on average, and 0.5 eV too high on germanium. Barriers for holes were 0.7 eV too high on average, and Al₂O₃'s and HfO₂'s on silicon 0.9 to 2.3 eV too high. Nine of the alloy channels weren't compared, SiGe among them. The channel's gap, which the barrier for electrons subtracts, is unchecked, as are the density, the permittivity and the bonds.", "properties": {}}, "caveats": ["By our own rule, a cell is partly crystallised if its cations' strongest Bragg peak is over half a perfect crystal's. Glassy ones have 0.15 to 0.4 of it, and some lie between.", "The hybrid's gaps of these glasses can miss those of real films by about 2 eV either way. Silica's is 9.9 eV against a measured 8.9 (Afanas'ev and Stesmans, 2000)."], "quench_ps": 14.1, "partly_crystallised": false, "density_g_cm3": 3.266, "optical_permittivity_zz": 3.076, "gap_ev": {"r2scan": 4.356, "hse06": 5.37, "dielectric_dependent_pbe0": 6.811, "dielectric_dependent_pbe0_with_vibrations": 6.193}, "cations": {"Al": {"anions_around": 4.356, "median_bond_angstrom": 1.807}, "Zr": {"anions_around": 6.4, "median_bond_angstrom": 2.126}}, "largest_force_left_ev_angstrom": 0.058, "structure_from_learned_potential": {"lattice_angstrom": [[11.299, 0.0, 0.0], [0.0, 11.299, 0.0], [0.0, 0.0, 11.299]], "sites_fractional": [["Al", 0.7499, 0.727, 0.445], ["O", 0.851, 0.1191, 0.2262], ["O", 0.2012, 0.6316, 0.595], ["O", 0.0198, 0.9469, 0.8642], ["Al", 0.2658, 0.2887, 0.5419], ["Al", 0.2011, 0.5315, 0.9106], ["O", 0.4646, 0.5301, 0.603], ["Al", 0.5936, 0.0544, 0.3146], ["Al", 0.219, 0.3567, 0.0841], ["Al", 0.4522, 0.0732, 0.7136], ["Al", 0.5437, 0.2851, 0.9006], ["O", 0.9765, 0.4758, 0.2942], ["O", 0.0035, 0.2337, 0.352], ["O", 0.8206, 0.7495, 0.2921], ["O", 0.2132, 0.5509, 0.3074], ["Al", 0.0592, 0.6859, 0.5445], ["Al", 0.9904, 0.9414, 0.5703], ["O", 0.7913, 0.4402, 0.6994], ["Al", 0.4846, 0.7933, 0.0793], ["Al", 0.2879, 0.7652, 0.6066], ["N", 0.9247, 0.7132, 0.8224], ["Al", 0.9697, 0.0745, 0.7754], ["O", 0.9668, 0.3617, 0.9295], ["O", 0.1354, 0.689, 0.9266], ["O", 0.4293, 0.7489, 0.6719], ["O", 0.0774, 0.19, 0.7715], ["O", 0.7455, 0.0266, 0.9702], ["Zr", 0.3719, 0.7792, 0.8467], ["O", 0.3001, 0.9083, 0.5331], ["O", 0.1375, 0.2519, 0.167], ["Zr", 0.9312, 0.5638, 0.913], ["O", 0.59, 0.7051, 0.476], ["O", 0.5689, 0.3922, 0.0483], ["Al", 0.1781, 0.7685, 0.0546], ["O", 0.8098, 0.702, 0.5951], ["O", 0.3211, 0.0803, 0.1718], ["O", 0.8576, 0.1739, 0.8255], ["N", 0.3415, 0.3432, 0.1989], ["O", 0.7888, 0.3019, 0.0801], ["Al", 0.9891, 0.9744, 0.0176], ["Al", 0.3921, 0.4756, 0.7344], ["O", 0.2605, 0.8692, 0.282], ["O", 0.4994, 0.741, 0.2214], ["Al", 0.7354, 0.2781, 0.4652], ["Al", 0.1411, 0.4853, 0.6338], ["Al", 0.6668, 0.4736, 0.8019], ["Zr", 0.6147, 0.9813, 0.865], ["Al", 0.84, 0.5241, 0.5705], ["Al", 0.2033, 0.9766, 0.1898], ["Al", 0.0007, 0.1707, 0.1976], ["O", 0.0334, 0.808, 0.6362], ["O", 0.7767, 0.2017, 0.6037], ["O", 0.5824, 0.0021, 0.6554], ["O", 0.9966, 0.5491, 0.5769], ["O", 0.2216, 0.8123, 0.7503], ["Al", 0.4681, 0.0796, 0.0948], ["O", 0.0844, 0.7519, 0.4127], ["O", 0.5097, 0.4086, 0.8071], ["Al", 0.8089, 0.678, 0.1515], ["Al", 0.8787, 0.237, 0.9677], ["O", 0.0791, 0.0421, 0.2579], ["O", 0.9451, 0.0055, 0.4357], ["O", 0.4773, 0.5193, 0.3481], ["O", 0.1038, 0.048, 0.5694], ["Al", 0.4853, 0.2995, 0.137], ["Al", 0.069, 0.5626, 0.1898], ["O", 0.9425, 0.6129, 0.0908], ["Al", 0.8343, 0.8012, 0.72], ["Al", 0.7321, 0.2181, 0.2035], ["N", 0.747, 0.545, 0.933], ["O", 0.3282, 0.5799, 0.8339], ["O", 0.3533, 0.7254, 0.4182], ["O", 0.6961, 0.3203, 0.8588], ["Al", 0.0715, 0.1061, 0.4125], ["O", 0.887, 0.9044, 0.1141], ["Al", 0.0963, 0.3216, 0.8453], ["O", 0.2276, 0.3574, 0.9278], ["Al", 0.369, 0.8833, 0.392], ["Al", 0.7134, 0.4455, 0.0592], ["N", 0.8713, 0.97, 0.6759], ["Zr", 0.7295, 0.0256, 0.5661], ["Zr", 0.8554, 0.936, 0.2945], ["O", 0.3612, 0.3667, 0.4475], ["O", 0.754, 0.8869, 0.4537], ["Al", 0.8114, 0.4707, 0.3174], ["O", 0.8662, 0.3827, 0.4819], ["Al", 0.4921, 0.6729, 0.3555], ["Al", 0.2065, 0.7159, 0.3248], ["O", 0.1302, 0.7083, 0.1853], ["Al", 0.6726, 0.6959, 0.9006], ["N", 0.5695, 0.1698, 0.2], ["Al", 0.7163, 0.9207, 0.0829], ["O", 0.6283, 0.6192, 0.7501], ["O", 0.1318, 0.9187, 0.0643], ["O", 0.4793, 0.9814, 0.3786], ["O", 0.7026, 0.8286, 0.8098], ["Al", 0.2663, 0.2053, 0.2609], ["O", 0.0947, 0.4822, 0.7924], ["O", 0.1549, 0.5005, 0.0693], ["Al", 0.0683, 0.7952, 0.8037], ["O", 0.4235, 0.9503, 0.8134], ["O", 0.3433, 0.1481, 0.6307], ["O", 0.4469, 0.2108, 0.0077], ["O", 0.9784, 0.1321, 0.0377], ["Al", 0.5478, 0.6621, 0.6242], ["O", 0.5216, 0.7218, 0.9399], ["O", 0.7404, 0.3309, 0.31], ["O", 0.7181, 0.7613, 0.0516], ["Al", 0.2564, 0.0555, 0.5418], ["O", 0.3299, 0.7894, 0.0311], ["O", 0.7717, 0.5689, 0.4312], ["Al", 0.3342, 0.4553, 0.3175], ["O", 0.1254, 0.3696, 0.5197], ["O", 0.6145, 0.3532, 0.5191], ["O", 0.2749, 0.3924, 0.6708], ["N", 0.2325, 0.1602, 0.4167], ["Al", 0.4974, 0.4349, 0.484], ["O", 0.7464, 0.5346, 0.1865], ["Al", 0.7844, 0.2804, 0.7352], ["Al", 0.0078, 0.3736, 0.417], ["O", 0.5442, 0.1503, 0.8139], ["O", 0.6904, 0.1255, 0.4158], ["N", 0.5402, 0.9439, 0.0418], ["O", 0.6885, 0.955, 0.2347]]}, "structure_after_r2scan": {"lattice_angstrom": [[11.445, 0.034, 0.145], [0.034, 11.175, 0.157], [0.145, 0.157, 11.294]], "sites_fractional": [["Al", 0.7512, 0.7266, 0.4475], ["O", 0.8539, 0.1247, 0.227], ["O", 0.2006, 0.6294, 0.594], ["O", 0.0222, 0.9484, 0.8627], ["Al", 0.2652, 0.286, 0.5411], ["Al", 0.1975, 0.532, 0.9083], ["O", 0.4621, 0.5272, 0.6025], ["Al", 0.5953, 0.0568, 0.3186], ["Al", 0.2226, 0.3602, 0.0853], ["Al", 0.446, 0.0597, 0.7082], ["Al", 0.5386, 0.2669, 0.8808], ["O", 0.9801, 0.4782, 0.2944], ["O", 0.0051, 0.2347, 0.3521], ["O", 0.8222, 0.7526, 0.2919], ["O", 0.2259, 0.5546, 0.3093], ["Al", 0.0607, 0.6857, 0.5461], ["Al", 0.9868, 0.9421, 0.5692], ["O", 0.7911, 0.4387, 0.7033], ["Al", 0.479, 0.7971, 0.0798], ["Al", 0.2934, 0.7602, 0.5952], ["N", 0.9319, 0.7118, 0.8253], ["Al", 0.9718, 0.077, 0.7718], ["O", 0.9698, 0.3622, 0.934], ["O", 0.1505, 0.6995, 0.922], ["O", 0.4264, 0.7463, 0.672], ["O", 0.0803, 0.1925, 0.7703], ["O", 0.7331, 0.0192, 0.9561], ["Zr", 0.3547, 0.7715, 0.8452], ["O", 0.2971, 0.9085, 0.5255], ["O", 0.1395, 0.2534, 0.1662], ["Zr", 0.9228, 0.5589, 0.9106], ["O", 0.5921, 0.703, 0.4768], ["O", 0.5647, 0.4279, 0.0815], ["Al", 0.1797, 0.7698, 0.0563], ["O", 0.8122, 0.6991, 0.5971], ["O", 0.3225, 0.0835, 0.171], ["O", 0.8636, 0.1789, 0.828], ["N", 0.3412, 0.3447, 0.1987], ["O", 0.7828, 0.3059, 0.0771], ["Al", 0.9932, 0.975, 0.0165], ["Al", 0.3879, 0.4695, 0.7331], ["O", 0.2639, 0.8649, 0.2749], ["O", 0.4973, 0.7429, 0.2225], ["Al", 0.7371, 0.2779, 0.4684], ["Al", 0.1416, 0.4823, 0.6326], ["Al", 0.6618, 0.4693, 0.8054], ["Zr", 0.6005, 0.9584, 0.8667], ["Al", 0.8428, 0.5244, 0.5727], ["Al", 0.2058, 0.9786, 0.1861], ["Al", 0.0038, 0.1732, 0.198], ["O", 0.0261, 0.8061, 0.6365], ["O", 0.7728, 0.1982, 0.6075], ["O", 0.5769, 0.9874, 0.6527], ["O", 0.9978, 0.5466, 0.5788], ["O", 0.2196, 0.8132, 0.7363], ["Al", 0.4732, 0.0864, 0.1025], ["O", 0.0889, 0.7546, 0.4139], ["O", 0.5033, 0.4026, 0.8076], ["Al", 0.8131, 0.687, 0.1501], ["Al", 0.8796, 0.2383, 0.9707], ["O", 0.0833, 0.0431, 0.2572], ["O", 0.9472, 0.0041, 0.4325], ["O", 0.4821, 0.5187, 0.3493], ["O", 0.0994, 0.0475, 0.5709], ["Al", 0.4899, 0.3102, 0.1397], ["Al", 0.0609, 0.5654, 0.1817], ["O", 0.943, 0.6175, 0.0835], ["Al", 0.8419, 0.7982, 0.7194], ["Al", 0.7328, 0.2225, 0.2072], ["N", 0.7419, 0.5435, 0.9323], ["O", 0.3279, 0.5752, 0.833], ["O", 0.3569, 0.7263, 0.4252], ["O", 0.6865, 0.3118, 0.8561], ["Al", 0.073, 0.105, 0.4115], ["O", 0.8861, 0.9056, 0.1112], ["Al", 0.0983, 0.3206, 0.8482], ["O", 0.2257, 0.3571, 0.929], ["Al", 0.3677, 0.8844, 0.3852], ["Al", 0.7098, 0.4547, 0.0708], ["N", 0.8708, 0.9719, 0.678], ["Zr", 0.7272, 0.0212, 0.5714], ["Zr", 0.8555, 0.9395, 0.2936], ["O", 0.3665, 0.3617, 0.4481], ["O", 0.756, 0.8876, 0.4544], ["Al", 0.8167, 0.4732, 0.3208], ["O", 0.8691, 0.3806, 0.4852], ["Al", 0.4943, 0.6735, 0.3584], ["Al", 0.2058, 0.7134, 0.3222], ["O", 0.1234, 0.7089, 0.1865], ["Al", 0.6689, 0.6941, 0.8989], ["N", 0.5721, 0.1767, 0.2048], ["Al", 0.7109, 0.9235, 0.0822], ["O", 0.6206, 0.6142, 0.7521], ["O", 0.1351, 0.922, 0.0629], ["O", 0.4777, 0.9819, 0.3733], ["O", 0.708, 0.8212, 0.804], ["Al", 0.266, 0.2063, 0.2613], ["O", 0.0959, 0.4838, 0.7929], ["O", 0.1552, 0.5045, 0.0682], ["Al", 0.0715, 0.7975, 0.8005], ["O", 0.4103, 0.9432, 0.8146], ["O", 0.3398, 0.1426, 0.6285], ["O", 0.4614, 0.221, 0.0107], ["O", 0.9798, 0.1332, 0.0389], ["Al", 0.5445, 0.659, 0.6257], ["O", 0.5233, 0.7455, 0.9314], ["O", 0.7474, 0.3327, 0.3132], ["O", 0.7166, 0.7626, 0.051], ["Al", 0.2512, 0.0537, 0.5426], ["O", 0.3303, 0.782, 0.0342], ["O", 0.7764, 0.5691, 0.4342], ["Al", 0.3418, 0.4553, 0.3172], ["O", 0.127, 0.369, 0.5187], ["O", 0.6168, 0.3539, 0.5222], ["O", 0.2729, 0.3884, 0.6702], ["N", 0.2309, 0.1601, 0.4168], ["Al", 0.4984, 0.432, 0.4849], ["O", 0.7571, 0.541, 0.1906], ["Al", 0.7831, 0.2773, 0.7362], ["Al", 0.0102, 0.373, 0.4192], ["O", 0.5354, 0.1342, 0.8065], ["O", 0.6901, 0.1251, 0.4196], ["N", 0.5359, 0.9483, 0.05], ["O", 0.6911, 0.9608, 0.2347]]}, "run_times": ["r²SCAN and HSE06 on the channel's crystal in our DFT code (8 atoms): 40 s on 16 vCPUs (AMD EPYC).", "melt and quench of the insulator on the channel with PET-MAD, 10 runs (247 atoms): 675 to 2,429 s each on 16 vCPUs (AMD EPYC, Intel Xeon).", "r²SCAN relaxation of the stack in our DFT code, 10 runs (247 atoms): 156 to 357 s each on 16 vCPUs (AMD EPYC, Intel Xeon).", "melt, quench and vibrations of the glass with PET-MAD, on its energy's gradient, 6 runs (124 atoms): 4,601 to 4,819 s each on 4 vCPUs (AMD EPYC).", "r²SCAN relaxation of the glass in our DFT code, 6 runs (124 atoms): 85 to 219 s each on 16 vCPUs (AMD EPYC, Intel Xeon).", "levels of the glass in our DFT code, once with HSE06 and twice with dielectric-dependent PBE0, 6 runs (124 atoms): 155 to 206 s each on 16 vCPUs (AMD EPYC)."]}